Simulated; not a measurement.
{"formula": "BaB4O7", "space_group": "Pnma", "property": "orbital make-up of the electronic states", "method": {"name": "r²SCAN, with Löwdin's projections of the states", "program": "our DFT code", "known_error": "In our tests on 61 crystals, our DFT code and VASP agreed within 0.05 eV on a centre and 1 point on a share nine times in ten, but another choice of orbitals often changes a share by 10 to 60% of itself, and typically moves a centre by 0.1 eV, or by 0.3 for an early metal's d and 0.7 for a metal's p."}, "notes": ["Our DFT code projects the states on free atoms' orbitals, made orthogonal by Löwdin's method, and our own script averages over energy, so counts and shares are approximate.", "A shell's centre is the mean energy of the middle 80% of its filled states, over all its element's atoms, and its marks are the means around their 10% and 90% points. Its count includes its share of the bonds, so a formally empty shell has one too.", "What a shell has below the lowest energy that is counted, as in the 2s bands of N, O and F, is left out, so its count can be short.", "Energies are from the valence-band top, and states are counted down to −12 eV, or −17 for Ba 5p. A shell may have gaps between its marks, so its centre is a mean and needn't be a level. Weight in a distant band can pull a mark far out, and the centre too.", "The shares of the highest filled and the lowest empty state are means over any states that are degenerate with them. Those within 0.3 eV can differ, since a flatter band nearby can outweigh that state.", "The rest of the states lies in shells that aren't named, such as most elements' outer s, or in no orbital, as between the atoms. Most metals' empty p shells aren't projected on, so their neighbours' counts and shares take in part of that weight.", "The empty d shell of Ba is projected on for the shares, and not for the counts.", "The d shell of Ba is wide enough to take in part of the neighbours' states, so its weight in the filled states can be too high.", "These states are calculated without spin–orbit coupling, which would split Ba 5p.", "The remaining notes are on the crystal's structure and ground state.", "The measured crystal that matches it was made under high pressure, and may be only metastable at normal pressure.", "The gap in r²SCAN is typically 20 to 30% too narrow, by our tests."], "values": {"filled_shells": {"Ba 5p": {"electrons_per_atom": 5.9, "centre_eV": -10.01, "lower_mark_eV": -10.3, "upper_mark_eV": -7.6}, "B 2p": {"electrons_per_atom": 1.1, "centre_eV": -6.01, "lower_mark_eV": -8.5, "upper_mark_eV": -2.9}, "O 2p": {"electrons_per_atom": 5.0, "centre_eV": -3.45, "lower_mark_eV": -8.2, "upper_mark_eV": -0.7}}, "shares_within_0.3_eV_of_the_valence_band_top_percent": {"O 2p": 96, "Ba 5d": 1, "the rest": 2}, "shares_within_0.3_eV_of_the_conduction_band_bottom_percent": {"Ba 5d": 81, "B 2p": 5, "O 2p": 5, "the rest": 9}, "shares_of_the_highest_filled_state_percent": {"O 2p": 97, "Ba 5d": 1, "the rest": 2}, "shares_of_the_lowest_empty_state_percent": {"Ba 5d": 83, "O 2p": 3, "B 2p": 3, "the rest": 10}}, "structure": {"cell": {"a": 9.014, "b": 10.997, "c": 4.306}, "sites": [["Ba", "4c", 0.1473, 0.25, 0.2297], ["B", "8d", 0.0894, 0.6264, 0.2062], ["B", "8d", 0.1578, 0.0005, 0.7216], ["O", "4c", 0.3665, 0.25, 0.7861], ["O", "8d", 0.0634, 0.1045, 0.7041], ["O", "8d", 0.1089, 0.6059, 0.8748], ["O", "8d", 0.1957, 0.538, 0.3777]], "relaxed_in": "r²SCAN", "starting_structure": "a measured one from the Crystallography Open Database"}, "ground_state": {"method": "r²SCAN", "program": "our DFT code", "energy_above_hull_meV_per_atom": 0, "magnetic_order": "none"}, "notes_on_the_results": {"notes": ["The highest energy at which Ba 5p holds most of the states is −9.82 eV, with no empty range between that and the next filled states."]}, "run_times": {"this_property": ["Our DFT code, r²SCAN single point with density of states, 2 runs (48 atoms, 54 k-points, 390-point k-mesh for the density of states): 57 to 63 s each on 16 vCPUs.", "Of these, the runs added for the analysis of the shells (methods run: r²SCAN) used 17 vCPU-minutes.", "Of these, the runs added for the analysis of the band edges (methods run: r²SCAN) used 15 vCPU-minutes.", "A calculation may also rest on runs that weren't added for it."]}}